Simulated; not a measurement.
{"formula": "MgVRhIr", "space_group": "F-43m", "property": "Bader charges", "method": {"name": "r²SCAN, with Bader's analysis of the density", "program": "our DFT code", "known_error": "In our tests on over 100 crystals, our DFT code's and VASP's mean charges of an element differed by 0.01 e in the median, and by about 0.3 e at most, in perchlorates, where our DFT code's match a calculation with all the electrons."}, "notes": ["A Bader charge is not an oxidation state: in a salt it's usually smaller, and in an alloy it also counts how the atoms share the space.", "Our own script averages the atoms' charges, and gives any maximum of the density on a bond between two like atoms of a non-metal or metalloid to those atoms.", "Electrons between the atoms, as in an electride, count as an atom's unless the density has a maximum there.", "The values leave out spin–orbit coupling.", "The remaining notes are on the crystal's structure and ground state.", "r²SCAN can give a metal moments that are too large, or that the real one lacks, and can choose the wrong order."], "values": {"mean_charges_e": {"Mg": 1.61, "V": 1.26, "Rh": -1.09, "Ir": -1.78}, "mean_basin_volumes_Å3": {"Mg": 4.7, "V": 9.5, "Rh": 19.0, "Ir": 22.9}}, "structure": {"cell": {"a": 6.077}, "sites": [["Mg", "4a", 0, 0, 0], ["V", "4b", 0.5, 0.5, 0.5], ["Rh", "4c", 0.25, 0.25, 0.25], ["Ir", "4d", 0.75, 0.75, 0.75]], "relaxed_in": "r²SCAN", "starting_structure": "a calculated one from the Alexandria database"}, "ground_state": {"method": "r²SCAN", "program": "our DFT code", "energy_above_hull_meV_per_atom": 78, "magnetic_order": "ferromagnetic"}, "run_times": {"this_property": ["Our DFT code, r²SCAN single point with Bader charges (4 atoms, 16×16×16 k-mesh, spin-polarised): 1.8 min on 4 vCPUs (Intel Xeon)."]}}